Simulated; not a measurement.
{"formula": "Pb2MgTeO6", "space_group": "Fm-3m", "property": "phonon spectrum", "method": {"name": "harmonic phonons by finite displacements in r²SCAN", "program": "Our DFT code for the forces and phonopy 4.13 for the interpolation, with our own scripts for the force constants and sums", "known_error": "In our tests of r²SCAN, 11 of 136 crystals with a measured structure had an imaginary mode, and in 7 crystals whose lowest mode was at 20i to 73i cm⁻¹, VASP's lay within 9 cm⁻¹ of it."}, "notes": ["The force constants are from frozen waves at 6 distinct wavevectors, on a superlattice that is at least 15 Å across.", "The LO–TO splitting is from Born charges and ε∞ found by perturbation theory in our DFT code with r²SCAN.", "The zone's boundary is listed only where a wave doubles the cell.", "The dispersion's lines are in the reciprocal axes of the conventional cell, and run from Γ up to the wave that doubles the primitive cell. A point with * is interpolated, which is least sure for the lowest branches, and can make a real mode imaginary. At ζ = 0 the longitudinal modes have their shift for that direction.", "A negative frequency is an imaginary one.", "The vibrations are calculated without spin–orbit coupling, which can shift them with such heavy atoms.", "The remaining notes are on the crystal's structure and ground state.", "The gap in r²SCAN is typically 20 to 30% too narrow, by our tests.", "With spin–orbit coupling a gap in r²SCAN is usually too narrow, so it needn't be nearer the real one than the gap without."], "caution": "Some of these results are doubtful; see the notes after them.", "structure": {"cell": {"a": 7.985}, "sites": [["Pb", "8c", 0.25, 0.25, 0.25], ["Mg", "4a", 0, 0, 0], ["Te", "4b", 0.5, 0.5, 0.5], ["O", "24e", 0.2595, 0, 0]], "relaxed_in": "r²SCAN", "starting_structure": "a measured one from the Crystallography Open Database"}, "values": {"has_imaginary_modes": true, "most_imaginary_frequency_cm-1": -104, "most_imaginary_at": "Γ", "highest_frequency_cm-1": 769, "optical_frequencies_at_gamma_cm-1": [-104, -104, -104, -58, -58, -58, 40, 40, 40, 250, 250, 250, 280, 280, 280, 352, 352, 352, 362, 362, 362, 589, 589, 677, 677, 677, 769], "frequencies_at_zone_boundary_cm-1": {"X": [-82, -19, -19, 29, 29, 35, 113, 127, 127, 179, 179, 181, 243, 243, 270, 285, 291, 291, 348, 348, 374, 374, 433, 472, 590, 678, 678, 686, 711, 754], "L": [-32, -32, -9, -9, 62, 79, 96, 96, 98, 103, 103, 191, 219, 275, 275, 308, 308, 310, 336, 336, 352, 352, 435, 437, 634, 634, 648, 648, 760, 762]}, "dispersion_cm-1": {"(ζ, 0, 0)": {"ζ = 0": [-104, -104, -104, -58, -58, 0, 0, 0, 40, 40, 40, 143, 250, 250, 250, 280, 280, 351, 352, 352, 352, 362, 362, 452, 589, 589, 677, 677, 733, 769], "ζ = 1/2": [-94, -40, -40, 31, 31, 41, 83, 83, 85, 104, 104, 178, 253, 253, 261, 284, 284, 308, 349, 349, 369, 369, 398, 460, 590, 632, 677, 677, 726, 767], "ζ = 1": [-82, -19, -19, 29, 29, 35, 113, 127, 127, 179, 179, 181, 243, 243, 270, 285, 291, 291, 348, 348, 374, 374, 433, 472, 590, 678, 678, 686, 711, 754]}, "(ζ, ζ, 0)": {"ζ = 0": [-104, -104, -104, -58, -58, 0, 0, 0, 40, 40, 40, 143, 250, 250, 250, 280, 280, 351, 352, 352, 352, 362, 362, 452, 589, 589, 677, 677, 733, 769], "ζ = 1/2": [-45, -25, 19, 31, 57, 81, 85, 93, 112, 117, 129, 176, 236, 262, 273, 285, 309, 312, 336, 352, 354, 358, 427, 452, 617, 634, 648, 679, 745, 762], "ζ = 1": [-82, -19, -19, 29, 29, 35, 113, 127, 127, 179, 179, 181, 243, 243, 270, 285, 291, 291, 348, 348, 374, 374, 433, 472, 590, 678, 678, 686, 711, 754]}, "(ζ, ζ, ζ)": {"ζ = 0": [-104, -104, -104, -58, -58, 0, 0, 0, 40, 40, 40, 143, 250, 250, 250, 280, 280, 351, 352, 352, 352, 362, 362, 452, 589, 589, 677, 677, 733, 769], "ζ = 1/4*": [-59, -59, -47, 25, 25, 48, 52, 52, 69, 69, 76, 157, 236, 264, 264, 292, 292, 332, 350, 350, 355, 355, 389, 454, 606, 606, 668, 668, 744, 769], "ζ = 1/2": [-32, -32, -9, -9, 62, 79, 96, 96, 98, 103, 103, 191, 219, 275, 275, 308, 308, 310, 336, 336, 352, 352, 435, 437, 634, 634, 648, 648, 760, 762]}}, "density_of_states": {"bin_width_cm-1": 40, "percent_of_modes": [6, 7, 9, 6, 4, 2, 8, 10, 11, 3, 2, 4, 0, 0, 1, 4, 7, 1, 5, 2], "percent_imaginary": 9.0}, "mean_frequency_cm-1": null, "zero_point_energy_meV_per_atom": null, "vibrational_entropy_J_per_K_mol_atoms": null, "isochoric_heat_capacity_J_per_K_mol_atoms": null}, "measured": ["The measured highest Raman-active phonon that isn't an LO mode is 761 cm⁻¹, by Raman scattering (Liegeois-Duyckaerts and Tarte, Spectrochimica Acta Part A, 1974).", "A measured frequency includes anharmonicity, which a harmonic one leaves out, and a mode that the measurement doesn't see can lie higher."], "ground_state": {"method": "r²SCAN", "program": "our DFT code", "energy_above_hull_meV_per_atom": 6, "magnetic_order": "none"}, "notes_on_the_results": {"notes": ["There are imaginary modes at 6 of the 6 wavevectors that were calculated. The lowest calculated mode is 104i cm⁻¹ at Γ. It has 100% of its kinetic energy on O. O moves furthest. So the crystal would distort at 0 K, unless zero-point motion prevents it. Heat can make such a structure stable, which harmonic phonons can't show.", "The optical frequencies at Γ are without the shift of the longitudinal modes, which takes none above the highest.", "The sums over the modes don't count as values, since they need every mode to be real. With every imaginary mode, which is 9.0% of all, taken as a real one of the same size, the sums over the zone give a mean frequency of 300 cm⁻¹, a zero-point energy of 55.9 meV per atom, and at 298 K an entropy of 29.3 and a heat capacity of 20.1 J/(K·mol of atoms). The lowest gap in the spectrum runs from 191 to 219 cm⁻¹."]}, "run_times": {"this_property": ["Our DFT code, r²SCAN single point, 5 runs (10 atoms, 128 k-points): 7 to 16 s each on 4 vCPUs (AMD EPYC), summing to 68 s.", "Our DFT code, r²SCAN single point, 20 runs: from 7 s (20 atoms, 64 k-points) to 28 s (40 atoms, 32 k-points) on 16 vCPUs (AMD EPYC), summing to 5.5 min.", "Our DFT code, r²SCAN DFPT permittivity and Born charges with their ground state (10 atoms, 4×4×4 k-mesh, further k-points of its own for the field's response): 13 s on 4 vCPUs (AMD EPYC).", "phonopy, phonon spectrum and thermal properties from given force constants (10 atoms): 2 s on 4 vCPUs (AMD EPYC).", "phonopy, phonon density of states from given force constants (10 atoms): 3 s on 4 vCPUs (AMD EPYC).", "phonopy, phonon dispersion from given force constants (10 atoms): 2 s on 4 vCPUs (AMD EPYC).", "Together these used 95 vCPU-minutes."]}}